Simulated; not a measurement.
{"formula": "Mg(OH)F", "space_group": "Pnma", "property": "band gap under pressure", "method": {"name": "r²SCAN, from cells of slightly less and more volume with the shape and atoms relaxed, at 0 K", "program": "dft", "known_error": "In our tests of r²SCAN on nine mostly stiff crystals without moments, the gap's dE/d ln V was on average 1.0 eV from the measured one and its dE/dP 7 meV per GPa, though a soft crystal's error per GPa can be many times that."}, "notes": ["The remaining notes are on the crystal's structure and ground state.", "The gap in r²SCAN is typically 20 to 30% too narrow, by our tests."], "values": {"gap_slope_with_pressure_meV_per_GPa": 69.8, "gap_slope_with_log_volume_eV": -5.09, "least_direct_gap_slope_with_log_volume_eV": -5.09, "hydrostatic_bulk_modulus_GPa": 72.9}, "structure": {"cell": {"a": 10.104, "b": 3.083, "c": 4.614}, "sites": [["Mg", "4c", 0.1321, 0.25, 0.0072], ["O", "4c", 0.4528, 0.25, 0.2823], ["H", "4c", 0.4349, 0.25, 0.0777], ["F", "4c", 0.2923, 0.25, 0.7474]], "relaxed_in": "r²SCAN", "starting_structure": "a measured one from the Crystallography Open Database"}, "ground_state": {"method": "r²SCAN", "program": "dft", "energy_above_hull_meV_per_atom": 0, "band_gap_eV": 5.73, "magnetic_order": "none"}, "notes_on_the_results": {"notes": ["With 2% less and more volume (steps of 0.02 in ln V), and the shape and atoms relaxed, the pressure changes by +1.56 and −1.36 GPa, which is a bulk modulus of 72.9 GPa. Each 1% of volume changes a by 0.22%, b by 0.24% and c by 0.54%.", "The r²SCAN gap changes by +104 meV when squeezed and by −99 meV when stretched, so dE/d ln V is −5.09 eV and dE/dP is 69.8 meV per GPa.", "The gap stays direct, so the least direct gap has nearly the same slope."]}, "run_times": {"this_property": ["r²SCAN relaxation in a fixed cell, 6 runs (16 atoms, 270 k-points): from 8 s (3 steps) to 16 s (5 steps) on 16 vCPUs (AMD EPYC), summing to 70 s.", "r²SCAN single point with band energies, 3 runs (16 atoms, bands at 57 k-points): from 22 s to 24 s (both of those: 64 k-points) on 4 vCPUs (AMD EPYC), summing to 70 s.", "Together these used 23 vCPU-minutes."]}}